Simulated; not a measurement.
{"formula": "Cu3Fe4CmO12", "space_group": "Im-3", "property": "magnetic ordering temperature, exchange couplings and magnons", "method": {"name": "r²SCAN linear response, with a classical Monte Carlo", "program": "The DFT code and UppASD 6.0.2", "known_error": "On insulators it came within a fifth of the measured ordering temperature for 10 of 16 in our first test, but within a quarter for only 3 of 11 in a second, where it gave 0.5 to 5 times the measured one."}, "notes": ["These values belong to the calculated collinear order, which may well not be the real one, and another order would have others.", "The spins are turned slightly, with all the electrons free to relax, and the energy is mapped on E = −Σ J e·e over pairs of unit vectors, so a positive J favours parallel spins.", "The response is on a k-mesh of 125 points, with 412 empty bands and a smearing of 0.05 eV.", "The response leaves out the U with which the crystal was relaxed.", "The Curie–Weiss temperature is much rougher than an ordering temperature, and can have the wrong sign where couplings compete.", "For Cr, Mn, Fe and Ni, r²SCAN's couplings are about 1.1 to 1.7 times too strong (judging by Alaei et al., arXiv:2504.15764). Classical spins order too low, which partly hides that in the temperature.", "The remaining notes are on the crystal's structure and ground state.", "Nearly all the compounds of Cm from which the hull is built are copies of like elements' compounds, so a missing competing phase is likelier than usual.", "In our tests on oxides, the gap in r²SCAN with a U missed measured ones by 0.5 eV on average, and was about as often too wide as too narrow.", "With spin–orbit coupling a gap in r²SCAN+U is usually too narrow, so it needn't be nearer the real one than the gap without.", "r²SCAN+U can choose the wrong magnetic order, or give one to a crystal that really has none."], "caution": "Some of these results are doubtful; see the notes after them.", "values": {"neel_temperature_K": null}, "structure": {"cell": {"a": 7.4}, "sites": [["Cu", "6b", 0, 0.5, 0.5], ["Fe", "8c", 0.25, 0.25, 0.25], ["Cm", "2a", 0, 0, 0], ["O", "24g", 0, 0.1665, 0.3099]], "relaxed_in": "r²SCAN+U (U = 3 eV on Cu and 2.5 eV on Fe)", "starting_structure": "a guess, made by putting other elements into another crystal's structure, with its cell estimated from like compounds, by learned potentials and a fit to DFT's volumes"}, "ground_state": {"method": "r²SCAN+U", "program": "dft", "energy_above_hull_meV_per_atom": 30, "magnetic_order": "antiferromagnetic"}, "notes_on_the_results": {"notes": ["Because of the f moments of Cm, none of the figures below is given as a value.", "In this calculation it is an insulator. Its spins are Fe 4.65 and Cm 6.94 μB, with what they induce around them. Spin–orbit coupling is left out, and the functional describes the f moments of Cm badly, so what follows may be far from the truth.", "The chief couplings in meV, each with the first atom's number of such neighbours and how their spins lie: Fe–Cm −7.9 (2 at 3.20 Å, half opposed); Fe–Fe −34.8 (6 at 3.70 Å, opposed), −1.8 (6 at 5.23 Å, parallel), +1.2 (3 at 5.23 Å, parallel), +0.6 (3 at 5.23 Å, parallel).", "All of one atom's couplings add up to: Fe +212, Cm +10.3 meV. In such a sum each counts as positive where it favours this order. The model fades them out between 7 and 14 Å, and each sum is of the faded ones, though the chief couplings are given whole. Pairs that the crystal's symmetry relates have different couplings in this order, which no Heisenberg model on a rigid lattice would give. The couplings are therefore averaged for all but the magnons, and then add up to: Fe +210, Cm +1.25 meV. In the model, parallel spins lie 184 meV per spin above this order, with the structure held.", "Cooled in UppASD, the model ends in a spiral or canted state, 0.27 meV per spin below this order. That gain is 0.3% of the cooled state's energy. In that state the Fe–Cm pairs at 3.20 Å that are parallel in this order have a mean cosine of −0.04, and the Fe–Cm pairs at 3.20 Å that are opposed in this order have a mean cosine of −0.04.", "In a classical Monte Carlo (UppASD) the cooled state orders at 579 K, against 813 K in mean field. That state isn't the collinear order that was calculated. The Curie–Weiss temperature is −659 K for these classical spins.", "With the same couplings, quantum spins that all had one S would have mean-field and Curie–Weiss temperatures (S + 1)/S times as large as these classical ones. But the model's moments differ in size, and if the real spins do too, no such factor holds.", "The remaining notes are on the crystal's structure and ground state.", "The ground state's band edges weren't searched for again with spin–orbit coupling, so its gap with that may be too wide."]}, "run_times": {"this_property": ["r²SCAN single point (40 atoms, 54 k-points, spin-polarised, light settings): 50 s on 16 vCPUs (Intel Xeon).", "r²SCAN single point with exchange couplings (40 atoms, 5×5×5 k-mesh, spin-polarised): 28 min on 32 vCPUs (Intel Xeon).", "UppASD, classical Heisenberg Monte Carlo temperature scan with the model's ground state and spin waves (10 spins and 1,474 couplings per cell, supercells of some thousands of spins): 61 s on 16 vCPUs (AMD EPYC).", "Together these used 15 vCPU-hours."]}}